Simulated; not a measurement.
{"material": "amorphous SiO₂/largely crystalline HfO₂ with an oxide layer of Mg", "family": "dipole layers between amorphous silica and largely crystalline hafnia", "design": {"dopant": "Mg", "codopant": null, "share": 50}, "added_cations_1e14_per_cm2": {"Mg": 7.26}, "method": "Learned potentials made this structure. NEP89 quenched the two films, and PET-MAD relaxed them, and then, with every mass set to 25 u, melted the middle of the stack at 5000 K, held it at 3200 K for 4.5 ps, cooled it to 1400 K in 9 ps and then to 100 K, and relaxed it. r²SCAN at 500 eV (PAW, Γ point, dipole correction) then relaxed it for up to 12 steps, towards 0.12 eV/Å. Atoms tagged 0 stayed where the potentials put them, and those tagged 2 moved as one body. A threshold shift is the vacuum step of a blank, which is the same stack with a layer of HfO₂, less this stack's.", "check_against_measurements": "This method missed its check: for six elements, differences between mean shifts were 0.32 V off, where 0.25 was allowed and predicting no change gives 0.44. That supports a large change's direction, and not its size. The other quantities are unchecked.", "limits": "There is no silicon channel, gate metal or fixed charge, and the layer was put at the interface by hand. The potentials have no explicit long-range electrostatics. PET-MAD's energies favour large dipoles more than r²SCAN's do, so it probably exaggerates differences between layers. The slab's free faces can set its gap.", "note": "This is one small glass. Its step scatters by about 0.8 V from glass to glass, so only the mean of many is a prediction. A state's shares are as the DFT code divides it among the atoms, and another division would give other shares.", "caution": "Some of these results are doubtful; see the notes after them.", "zero_of_the_shifts": "The blank only adds HfO₂ to HfO₂, which should shift nothing, yet its vacuum step lies 0.26 ± 0.05 V from that of the stack with no layer, for an unknown cause. So the zero of these shifts is unsure by about that much, and those from the blank were mostly more negative than the measured ones.", "threshold_shift_of_all_cells_V": {"mean": -0.404, "standard_error": 0.085, "cells": 128, "mean_from_the_stack_with_no_layer": -0.139}, "r2SCAN": {"vacuum_step_hafnia_less_silica_eV": -0.011, "slab_gap_eV": 3.913, "highest_filled_state_shares": {"Si": 0.0, "O": 0.95, "Hf": 0.05, "Mg": 0.0}, "lowest_empty_state_shares": {"Si": 0.21, "O": 0.66, "Hf": 0.01, "Mg": 0.13}, "threshold_shift_V": -1.394, "largest_force_left_eV_per_angstrom": 0.091, "dopants": {"Mg": {"effective_coordination_number": 4.14, "oxygen_bond_angstrom": 2.021, "share_of_its_oxygens_on_Si": 0.82, "share_of_its_oxygens_on_Hf": 0.32}}, "Si_O_Si_bridges": 40, "oxygens_on_one_Si": 16, "O_O_bonds": 0}, "structure_from_the_learned_potentials": {"cell_angstrom": [10.5, 10.5, 28.0], "elements": "Si O Si O O Si Si O Si O O O O Si O Si O O O O Si O Si O O Si Si Si O O O O Si O O Si O O O Si O O O Si O Si O O O O O O O Si Si O O O O O O O Si Si Si O Si O O Si O O O Hf O O O Hf Hf O Hf O O O O O O O O O O Hf O O O Hf O O O Hf O O O O O Hf O O O Hf O Hf O Hf Hf O Hf O O O O O Hf Hf O Hf Hf O O O Hf O Hf Hf O O Hf O O O Hf O Hf Hf Mg O Mg O O O Mg Mg Mg Mg O O O O Mg Mg", "tags": "0000110001101111111110100001111010101101010011010100110011100000000011001221112122121221222111111121221122212212212212111222111122122112212221111111111111111111", "positions_angstrom": [[4.75, 7.036, 8.635], [2.42, 5.132, 5.89], [0.911, 1.338, 6.154], [9.968, 1.146, 5.385], [7.956, 2.466, 11.778], [7.281, 5.576, 9.306], [4.015, 5.354, 6.267], [6.361, 6.863, 8.845], [9.177, 10.267, 5.818], [10.241, 7.815, 9.886], [2.588, 7.629, 15.346], [8.077, 5.046, 7.988], [3.872, 4.92, 12.903], [2.031, 7.668, 13.844], [5.119, 5.969, 10.925], [7.061, 9.276, 15.268], [2.631, 4.334, 15.165], [9.759, 4.614, 12.441], [4.43, 0.369, 9.092], [2.036, 9.063, 9.171], [1.947, 4.748, 9.388], [4.184, 5.686, 7.876], [3.469, 9.666, 9.798], [8.884, 2.545, 8.1], [4.571, 6.675, 5.479], [6.017, 2.934, 6.242], [1.333, 4.062, 6.483], [6.656, 2.843, 10.796], [7.904, 4.312, 15.212], [6.806, 8.214, 11.52], [3.198, 10.193, 11.267], [9.097, 10.41, 7.458], [0.414, 3.675, 11.878], [2.568, 8.235, 5.498], [5.321, 3.248, 11.598], [8.727, 3.839, 7.127], [9.042, 10.411, 12.229], [6.673, 1.443, 9.964], [7.56, 3.459, 6.038], [7.63, 6.932, 11.99], [10.188, 4.301, 6.49], [6.848, 4.106, 9.844], [1.618, 2.688, 5.648], [0.97, 7.788, 8.851], [3.218, 4.316, 10.282], [9.161, 1.286, 11.449], [4.386, 8.223, 7.575], [0.01, 2.123, 11.7], [6.209, 0.022, 7.494], [9.367, 0.717, 9.883], [0.701, 8.116, 7.316], [10.209, 9.089, 5.298], [1.6, 6.162, 13.333], [2.455, 4.763, 13.666], [6.171, 10.5, 5.864], [0.667, 1.459, 7.754], [8.172, 6.135, 10.568], [7.131, 5.847, 13.062], [4.265, 8.12, 9.892], [5.818, 1.536, 5.403], [7.659, 10.104, 5.288], [1.819, 3.884, 8.004], [4.148, 8.184, 5.952], [5.887, 1.155, 8.604], [1.2, 8.951, 6.012], [4.926, 4.071, 5.85], [9.696, 1.158, 8.344], [5.078, 9.391, 5.363], [1.734, 6.336, 9.053], [4.403, 4.638, 11.402], [1.77, 10.483, 6.024], [5.759, 2.565, 7.813], [9.187, 9.372, 17.213], [4.384, 2.415, 22.287], [0.384, 9.418, 20.699], [6.802, 2.324, 17.057], [4.301, 0.832, 18.196], [5.338, 9.41, 18.528], [7.05, 7.665, 21.185], [1.354, 5.94, 17.142], [4.386, 5.914, 22.286], [3.241, 0.666, 22.709], [3.994, 9.227, 16.948], [5.683, 7.663, 22.657], [1.701, 3.6, 12.81], [0.386, 5.917, 20.699], [5.634, 9.417, 20.701], [9.377, 2.337, 16.902], [0.431, 4.165, 22.654], [8.16, 2.415, 20.896], [8.162, 5.915, 20.894], [2.622, 4.334, 17.173], [6.774, 7.733, 19.024], [1.418, 9.39, 17.082], [6.795, 4.219, 18.944], [5.367, 5.897, 18.489], [9.564, 4.034, 18.742], [1.556, 0.622, 19.023], [8.49, 4.165, 22.707], [0.046, 5.841, 18.64], [5.631, 2.416, 20.7], [3.242, 7.666, 22.708], [4.272, 7.678, 18.869], [1.523, 7.688, 19.084], [0.381, 2.414, 20.696], [9.636, 2.414, 22.284], [3.24, 4.166, 22.712], [8.046, 7.925, 15.216], [5.682, 4.164, 22.656], [9.638, 9.414, 22.287], [3.89, 5.969, 17.107], [9.635, 5.914, 22.284], [0.434, 0.666, 22.656], [8.141, 4.007, 17.178], [1.799, 4.165, 21.183], [2.912, 9.416, 20.897], [2.668, 0.454, 16.899], [5.634, 5.914, 20.699], [3.38, 8.239, 13.089], [6.802, 0.557, 18.997], [1.566, 4.155, 19.022], [8.492, 0.667, 22.711], [4.386, 9.415, 22.286], [7.049, 0.665, 21.186], [9.102, 5.901, 17.14], [0.141, 9.433, 18.646], [8.132, 7.634, 17.498], [6.662, 9.383, 16.906], [2.909, 2.416, 20.898], [2.913, 5.914, 20.897], [5.56, 2.372, 18.605], [5.682, 0.667, 22.658], [1.798, 0.664, 21.182], [2.704, 7.61, 17.419], [2.944, 0.209, 14.916], [8.161, 9.416, 20.903], [1.801, 7.665, 21.183], [4.303, 3.891, 18.296], [8.492, 7.662, 22.711], [0.433, 7.666, 22.655], [7.048, 4.165, 21.183], [9.527, 7.625, 18.964], [8.188, 0.697, 17.258], [0.297, 2.354, 18.536], [8.15, 4.116, 13.358], [9.101, 7.584, 12.386], [8.878, 8.97, 10.866], [1.815, 2.354, 17.051], [0.671, 4.477, 10.426], [9.533, 0.727, 18.817], [4.848, 7.838, 11.775], [4.048, 9.028, 14.967], [9.44, 9.09, 13.828], [7.171, 6.119, 15.036], [5.82, 9.019, 14.339], [6.584, 6.168, 16.928], [0.908, 8.818, 13.56], [8.079, 0.026, 15.102], [2.456, 10.17, 13.015], [10.14, 6.266, 11.267]]}, "structure_after_r2SCAN": {"cell_angstrom": [10.5, 10.5, 28.0], "elements": "Si O Si O O Si Si O Si O O O O Si O Si O O O O Si O Si O O Si Si Si O O O O Si O O Si O O O Si O O O Si O Si O O O O O O O Si Si O O O O O O O Si Si Si O Si O O Si O O O Hf O O O Hf Hf O Hf O O O O O O O O O O Hf O O O Hf O O O Hf O O O O O Hf O O O Hf O Hf O Hf Hf O Hf O O O O O Hf Hf O Hf Hf O O O Hf O Hf Hf O O Hf O O O Hf O Hf Hf Mg O Mg O O O Mg Mg Mg Mg O O O O Mg Mg", "tags": "0000110001101111111110100001111010101101010011010100110011100000000011001221112122121221222111111121221122212212212212111222111122122112212221111111111111111111", "positions_angstrom": [[4.75, 7.036, 8.635], [2.42, 5.132, 5.89], [0.911, 1.338, 6.154], [9.968, 1.146, 5.385], [8.004, 2.376, 11.773], [7.282, 5.56, 9.319], [4.015, 5.354, 6.267], [6.361, 6.863, 8.845], [9.177, 10.267, 5.818], [10.256, 7.798, 9.889], [2.831, 7.375, 15.213], [8.077, 5.046, 7.988], [3.982, 4.899, 12.824], [2.185, 7.535, 13.76], [5.196, 5.878, 10.796], [7.266, 8.973, 15.174], [2.76, 4.134, 15.032], [9.854, 4.549, 12.42], [4.441, 0.362, 9.098], [2.059, 9.042, 9.147], [1.971, 4.74, 9.373], [4.184, 5.686, 7.876], [3.472, 9.657, 9.803], [8.884, 2.545, 8.1], [4.571, 6.675, 5.479], [6.017, 2.934, 6.242], [1.333, 4.062, 6.483], [6.721, 2.781, 10.778], [8.033, 4.064, 15.11], [6.907, 8.11, 11.503], [3.161, 10.223, 11.241], [9.097, 10.41, 7.458], [0.489, 3.604, 11.834], [2.568, 8.235, 5.498], [5.348, 3.17, 11.516], [8.727, 3.839, 7.127], [9.126, 10.322, 12.197], [6.723, 1.394, 9.934], [7.56, 3.459, 6.038], [7.732, 6.827, 11.991], [10.188, 4.301, 6.49], [6.967, 4.049, 9.857], [1.618, 2.688, 5.648], [0.97, 7.788, 8.851], [3.253, 4.285, 10.23], [9.23, 1.207, 11.444], [4.386, 8.223, 7.575], [0.065, 2.056, 11.695], [6.209, 0.022, 7.494], [9.397, 0.713, 9.868], [0.701, 8.116, 7.316], [10.209, 9.089, 5.298], [1.695, 6.049, 13.23], [2.566, 4.658, 13.572], [6.171, 10.5, 5.864], [0.667, 1.459, 7.754], [8.244, 6.093, 10.534], [7.203, 5.688, 12.985], [4.284, 8.11, 9.902], [5.818, 1.536, 5.403], [7.659, 10.104, 5.288], [1.819, 3.884, 8.004], [4.148, 8.184, 5.952], [5.887, 1.155, 8.604], [1.2, 8.951, 6.012], [4.926, 4.071, 5.85], [9.696, 1.158, 8.344], [5.078, 9.391, 5.363], [1.742, 6.331, 9.066], [4.46, 4.57, 11.319], [1.77, 10.483, 6.024], [5.759, 2.565, 7.813], [9.457, 9.069, 17.064], [4.68, 2.106, 22.151], [0.68, 9.11, 20.562], [7.075, 2.008, 16.922], [4.587, 0.537, 18.103], [5.605, 9.101, 18.425], [7.346, 7.356, 21.048], [1.606, 5.659, 17.018], [4.682, 5.605, 22.15], [3.537, 0.357, 22.572], [4.256, 8.941, 16.843], [5.979, 7.354, 22.52], [1.833, 3.514, 12.674], [0.682, 5.608, 20.562], [5.93, 9.108, 20.564], [9.646, 2.033, 16.755], [0.727, 3.856, 22.517], [8.456, 2.106, 20.759], [8.458, 5.606, 20.757], [2.874, 4.049, 17.042], [7.048, 7.449, 18.903], [1.686, 9.093, 16.962], [7.075, 3.915, 18.795], [5.615, 5.594, 18.373], [9.835, 3.726, 18.61], [1.842, 0.322, 18.876], [8.786, 3.856, 22.57], [0.305, 5.543, 18.513], [5.927, 2.107, 20.564], [3.538, 7.357, 22.572], [4.535, 7.371, 18.748], [1.794, 7.389, 18.952], [0.677, 2.105, 20.56], [9.932, 2.105, 22.147], [3.536, 3.857, 22.575], [8.237, 7.625, 15.13], [5.978, 3.855, 22.52], [9.934, 9.105, 22.15], [4.141, 5.67, 16.978], [9.931, 5.605, 22.147], [0.73, 0.357, 22.519], [8.404, 3.689, 17.05], [2.095, 3.856, 21.046], [3.208, 9.107, 20.76], [2.93, 0.176, 16.864], [5.93, 5.606, 20.563], [3.494, 8.139, 12.965], [7.093, 0.259, 18.867], [1.842, 3.866, 18.881], [8.788, 0.358, 22.575], [4.682, 9.106, 22.149], [7.345, 0.356, 21.049], [9.344, 5.592, 17.018], [0.406, 9.121, 18.514], [8.393, 7.332, 17.374], [6.907, 9.114, 16.797], [3.205, 2.107, 20.762], [3.209, 5.605, 20.76], [5.842, 2.075, 18.479], [5.978, 0.358, 22.522], [2.094, 0.356, 21.045], [2.969, 7.317, 17.295], [3.183, 0.005, 14.867], [8.457, 9.107, 20.766], [2.097, 7.356, 21.046], [4.581, 3.575, 18.125], [8.788, 7.353, 22.574], [0.729, 7.358, 22.518], [7.344, 3.856, 21.046], [9.794, 7.326, 18.835], [8.451, 0.392, 17.155], [0.564, 2.064, 18.401], [8.246, 3.95, 13.258], [9.19, 7.481, 12.388], [8.857, 8.874, 10.882], [2.08, 2.076, 16.932], [0.7, 4.417, 10.383], [9.814, 0.425, 18.682], [4.974, 7.707, 11.732], [4.248, 8.819, 14.863], [9.609, 8.957, 13.82], [7.282, 5.863, 14.96], [6.02, 8.715, 14.245], [6.801, 5.934, 16.83], [1.055, 8.686, 13.554], [8.297, -0.29, 14.974], [2.558, 10.075, 13.022], [10.242, 6.21, 11.263]]}, "notes_on_the_results": {"known_limit": "The melt's height was fixed by an assumed volume for each oxide, mostly near its crystal's, so the added thickness largely repeats that input, and says little about which volumes suit a glass. Also, the blank's own HfO₂ opens about two Si–O–Si bridges a cell, and leaves about four more oxygens on one Si, so a gain in bridges against the blank needn't mean that a layer makes any. "}, "run_times": ["melt and quench of 2 cells with the learned potential PET-MAD, 64 runs (160 atoms): 1,959 to 4,689 s each on 4 vCPUs (AMD EPYC, Intel Xeon).", "r²SCAN relaxation, 128 runs (160 atoms): 95 to 532 s each on 16 vCPUs (AMD EPYC, Intel Xeon).", "HSE06 single point, 4 runs (160 atoms): 400 to 609 s each on 16 vCPUs (AMD EPYC, Intel Xeon)."]}